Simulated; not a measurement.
{"formula": "FeGeMoO6", "space_group": "P4_2nm", "property": "magnetic ordering temperature, exchange couplings and magnons", "method": {"name": "r²SCAN linear response, with a classical Monte Carlo", "program": "The DFT code and UppASD 6.0.2", "known_error": "On insulators it came within a fifth of the measured ordering temperature for 10 of 16 in our first test, but within a quarter for only 3 of 11 in a second, where it gave 0.5 to 5 times the measured one."}, "notes": ["The spins are turned slightly, with all the electrons free to relax, and the energy is mapped on E = −Σ J e·e over pairs of unit vectors, so a positive J favours parallel spins.", "The magnons are from linear spin-wave theory without anisotropy.", "The response is on a k-mesh of 75 points, with 372 empty bands and a smearing of 0.05 eV.", "Moments on 4d and 5d elements, here Mo, often shrink when they're turned far, which this model leaves out. Of the insulators on which we first tested this response against measurement, only one had such spins.", "The response leaves out the U with which the crystal was relaxed.", "The Curie–Weiss temperature is much rougher than an ordering temperature, and can have the wrong sign where couplings compete.", "A coupling's neighbours are the number of such pairs that an atom of its first site has, on average.", "For Cr, Mn, Fe and Ni, r²SCAN's couplings are about 1.1 to 1.7 times too strong (judging by Alaei et al., arXiv:2504.15764). Classical spins order too low, which partly hides that in the temperature.", "The remaining notes are on the crystal's structure and ground state.", "The gap in r²SCAN+U may be too narrow, but a U on Mo or W can also open a gap in a crystal that is really a metal.", "r²SCAN+U can choose the wrong magnetic order, or give one to a crystal that really has none."], "values": {"neel_temperature_K": 173, "mean_field_temperature_K": 357, "curie_weiss_temperature_K": -76, "model_keeps_the_order": true, "magnon_bandwidth_meV": 252, "fastest_magnon_speed_km_per_s": 9.2, "slowest_magnon_speed_km_per_s": 5.0, "mean_spins_with_what_they_induce_μB": {"Fe": 4.69, "Mo": 0.76}, "chief_couplings": [{"pair": "Fe–Mo", "distance_Å": 2.99, "neighbours": 1, "spins": "opposed", "J_meV": -56.2}, {"pair": "Fe–Mo", "distance_Å": 3.55, "neighbours": 2, "spins": "opposed", "J_meV": -14.2}, {"pair": "Fe–Mo", "distance_Å": 3.55, "neighbours": 2, "spins": "parallel", "J_meV": 2.8}, {"pair": "Fe–Mo", "distance_Å": 5.42, "neighbours": 4, "spins": "parallel", "J_meV": 0.41}, {"pair": "Fe–Fe", "distance_Å": 5.54, "neighbours": 8, "spins": "half opposed", "J_meV": 1.1}, {"pair": "Fe–Fe", "distance_Å": 6.4, "neighbours": 2, "spins": "parallel", "J_meV": -2.9}, {"pair": "Fe–Fe", "distance_Å": 6.4, "neighbours": 2, "spins": "parallel", "J_meV": 0.6}, {"pair": "Mo–Mo", "distance_Å": 5.54, "neighbours": 4, "spins": "opposed", "J_meV": -2.5}, {"pair": "Mo–Mo", "distance_Å": 5.54, "neighbours": 4, "spins": "parallel", "J_meV": -1.1}]}, "structure": {"cell": {"a": 4.528, "c": 9.044}, "sites": [["Fe", "2a", 0, 0, 0], ["Ge", "2a", 0, 0, 0.3373], ["Mo", "2a", 0, 0, 0.6698], ["O", "4c", 0.1897, 0.1897, 0.4991], ["O", "4c", 0.1987, 0.1987, 0.1801], ["O", "4c", 0.2066, 0.2066, 0.836]], "relaxed_in": "r²SCAN+U (U = 2.5 eV on Fe and 2.7 eV on Mo)", "starting_structure": "a calculated one from the Alexandria database"}, "ground_state": {"method": "r²SCAN+U", "program": "dft", "energy_above_hull_meV_per_atom": 13, "magnetic_order": "antiferromagnetic"}, "notes_on_the_results": {"notes": ["In this calculation it is an insulator.", "All of one atom's couplings add up to: Fe +85.4, Mo +98.9 meV. In such a sum each counts as positive where it favours this order. The model fades them out between 7 and 14 Å, and each sum is of the faded ones, though the chief couplings are given whole. In the model, parallel spins lie 86 meV per spin above this order, with the structure held.", "In the model this order is stable against every small turn, so no spiral, canting or other order lies lower.", "With the same couplings, quantum spins that all had one S would have mean-field and Curie–Weiss temperatures (S + 1)/S times as large as these classical ones. But the model's moments differ in size, and if the real spins do too, no such factor holds."]}, "run_times": {"this_property": ["r²SCAN single point (36 atoms, 36 k-points, spin-polarised, light settings): 44 s on 4 vCPUs (AMD EPYC).", "r²SCAN single point with exchange couplings (36 atoms, 75 k-points, spin-polarised): 14 min on 16 vCPUs (AMD EPYC).", "UppASD, classical Heisenberg Monte Carlo temperature scan with the model's ground state and spin waves (8 spins and 1,076 couplings per cell, supercells of some thousands of spins): 41 s on 16 vCPUs (AMD EPYC).", "Together these used 4.0 vCPU-hours."]}}